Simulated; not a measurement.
{"formula": "ZnO", "crystal": "ZnO", "space_group": "P6_3mc", "property": "how much a point defect lowers the lattice thermal conductivity", "of": {"defect": "As between the atoms", "charge": 3, "unpaired_electrons": 0, "masses_amu": {"As": 74.9}, "1e20_per_cm3_as_percent_of_the_atoms": 0.12}, "series": ["Defects between the atoms in ZnO, at a charge of +3, as scatterers of heat", "As between the atoms in ZnO, at each charge, as a scatterer of heat", "As between the atoms in different crystals, at a charge of +3, as a scatterer of heat"], "method": {"programs": "VASP 6.6.1 for the forces, phono3py 4.13 for three-phonon scattering and the Boltzmann equation, FourPhonon 1.3 for four-phonon scattering, and our own scripts for the sum over the three lowest branches, isotope scattering (by Tamura's formula), relaxations, force constants and T-matrix", "steps": ["The defect's spin and starting structure were taken from a separate search of ours in VASP, among several structures.", "It was relaxed in r²SCAN in supercells of 72 and 192 sites, and from r²SCAN's structure in HSE06 and in PBEsol in 72, each at that method's own lattice constants, in a uniform background charge. Since one k-point can distort a defect in the small supercell, r²SCAN relaxed it there with 3 symmetric ones, and the force that one alone then leaves was taken out of the other two methods' relaxations. Its distances and stretching constants are given for the large supercell in r²SCAN, and for the small one in the other two.", "In each of those, force constants were calculated for the guest and its first neighbours, and for any far-moved or spin-bearing atoms and their neighbours, by moves of ±0.02 Å, with symmetry used for equivalent atoms. HSE06 and PBEsol take the change from the small supercell to the large one from r²SCAN. Further out, to about 9 Å, the change in the force constants comes from the defect's strain and the pure crystal's third-order constants.", "Each phonon's rate of scattering is the T-matrix's, which holds to all orders for one defect in an endless crystal (after Mingo and others, 2010). It's averaged over the defect's orientations, multiplied by the concentration, and added to the phonon's other rates. A rate that is given for a frequency is a weighted mean over the phonons within about 12% of it, each scaled to it as the fourth power (or within about 20% and as the square, for the pure crystal's). So near a sharp resonance it can be far from the rate at that very frequency. Mass and bonds interfere, so their separate parts don't add up to the whole. A resonance here is a frequency at which one scattering channel's phase shift rises through an odd multiple of π/2, where that channel scatters as strongly as it can. It may be sharp or very broad, and is counted only if the shift goes on by at least 0.1π before it falls back. The shifts are found with the crystal's spectrum smoothed over about 0.2% of its highest frequency, so a resonance that needs a sharper feature of that spectrum, such as a flat band's edge, isn't counted. In 200 tests on coarser grids of frequencies and wavevectors, 96% gave the same result within 3%. In the others the lowest resonance moved by up to 60%, or was found on only one grid.", "The pure crystal was relaxed in each method, at 0 K and with no thermal expansion. HSE06's was relaxed in r²SCAN with the hybrid's change in the forces and stress added, as found in a supercell of 72 atoms.", "Its harmonic force constants come from moving each atom by ±0.02 Å, in r²SCAN in a supercell of 192 atoms. HSE06's and PBEsol's are those, plus the method's own difference from r²SCAN in 72 atoms. Each supercell has one k-point, away from Γ, and a cutoff of 420 eV. The dipoles' long-range part has VASP's Born charges in PBEsol, and the electronic permittivity in r²SCAN from our DFT code. It's multiplied by 1.09 in HSE06 and 0.88 in PBEsol, as fitted to their distant force constants.", "Its third- and fourth-order constants were fitted to the forces in small, randomly shaken supercells, in r²SCAN and in PBEsol. HSE06 has no fit of its own. It takes r²SCAN's, with the third order multiplied by 0.94, the ratio of the two methods' cubic forces in one shaken supercell.", "The conductivity is the lattice's alone, with three-phonon, four-phonon and natural isotope scattering, and is a mean over directions unless one is named. Relaxation times were summed over a mesh of 10,625 wavevectors, except in the three lowest branches, which our own script summed over 6,000 distinct ones that crowd towards Γ. There the three- and four-phonon rates are interpolated, with the three-phonon ones near Γ calculated on meshes two and four times as fine. For longer waves than were calculated, both are taken to fall as the square of the frequency. What the full solution of the Boltzmann equation adds to the relaxation times' result was taken from a mesh of 2,025 wavevectors, and the tunnelling between branches was added."], "known_error": "This method missed our pass mark against measurements at 300 K. For 11 impurities that give few free carriers, r²SCAN's added thermal resistivity is typically off by a factor of 1.6, either way, where the mark was 1.5. The worst three are off by 2.5 to 3, and the conductivity itself typically by 22%. Of 21 pairs of their samples that differ clearly, 15 are in the right order. A twelfth impurity gave no result. No oxide or interstitial is in that check. It's much worse for dopants that give free carriers. For five in Si, 3C-SiC and GaN, the measured added resistivity is typically four times r²SCAN's, and can be far more, probably because the carriers' own scattering is left out. So these values aren't those of a crystal with that many free carriers. The change in the force constants is cut off beyond the nearest atoms, in every method alike. Against r²SCAN's own forces for a frozen sound wave, on ten dopants, that put the bonds' part of the scattering off by about 10% in the middle of the acoustic band, and by a typical factor of 1.5 (2.7 at worst) at the lowest frequencies tested, either way. Against published calculations of 12 defects, r²SCAN's added resistivity is within 40% for nine. For three shallow dopants it's about two to four times smaller than theirs, which we haven't explained."}, "results": {"r²SCAN": {"mean_conductivity_at_300_K_without_free_carriers_W_per_m_K": {"pure": 45.6, "1e17 per cm³": 45.5, "1e18 per cm³": 44.3, "1e19 per cm³": 37.4, "1e20 per cm³": 19.1, "1e21 per cm³": 6.37}, "defects_per_cm3_that_lower_it_by": {"a tenth": 4.5e+18, "half": 6.4e+19}, "with_1e20_defects_per_cm3": {"fall_at_300_K_percent": 58, "added_thermal_resistivity_at_300_K_m_K_per_kW": 30, "conductivity_at_300_K_with_part_of_the_scattering_W_per_m_K": {"the change of the bonds alone, as if the guest had no mass": 19.4}, "other_conductivities_W_per_m_K": {"across c, at 300 K": {"pure": 44.1, "with_defects": 19.1}, "along c, at 300 K": {"pure": 48.6, "with_defects": 19.1}, "at 200 K": {"pure": 77.9, "with_defects": 25.1}, "at 400 K": {"pure": 31.5, "with_defects": 15.6}, "at 600 K": {"pure": 18.9, "with_defects": 11.4}, "with boundaries that limit free paths to 20 nm, at 300 K": {"pure": 11.0, "with_defects": 6.92}, "with boundaries that limit free paths to 100 nm, at 300 K": {"pure": 22.2, "with_defects": 10.6}, "with boundaries that limit free paths to 1000 nm, at 300 K": {"pure": 36.3, "with_defects": 14.7}}, "below_which_half_of_the_heat_is_carried_by_relaxation_times_at_300_K": {"frequency_THz": {"pure": 2.4}, "free_path_nm": {"pure": 98}}, "mean_scattering_rates_of_phonons_at_300_K_per_ns": {"1.5 THz": {"in_the_pure_crystal": 14}, "2 THz": {"in_the_pure_crystal": 22}, "3 THz": {"in_the_pure_crystal": 72}, "4 THz": {"in_the_pure_crystal": 120}}}, "lowest_resonance": {"frequency_THz": 1.6}, "the_guest's_neighbours": [{"to": "2 O", "distance_Å": 1.8, "stretching_constant_eV_per_Å2": 16.1}, {"to": "1 O", "distance_Å": 1.87, "stretching_constant_eV_per_Å2": 10.5}], "principal_stiffnesses_against_moving_that_atom_alone_eV_per_Å2": {"As": [20.3, 22.7, 28.6]}}, "HSE06": {"no_result": "In r²SCAN the defect relaxed to different structures in the two supercells, with an atom 0.26 Å apart, so the small supercell's force constants in HSE06 can't be corrected for its size."}, "PBEsol": {"no_result": "In r²SCAN the defect relaxed to different structures in the two supercells, with an atom 0.26 Å apart, so the small supercell's force constants in PBEsol can't be corrected for its size."}}, "structure": {"host": {"cell_in_Å": {"r²SCAN": {"a": 3.241, "c": 5.22}, "HSE06": {"a": 3.255, "c": 5.244}, "PBEsol": {"a": 3.236, "c": 5.225}}, "sites_in_r²SCAN": [["Zn", "2b", 0.3333, 0.6667, -0.0003], ["O", "2b", 0.3333, 0.6667, 0.3793]], "starting_structure": "a measured one from the Crystallography Open Database"}, "the_guest's_place_in_r²SCAN_as_fractions_of_the_cell": [0.095, 0.19, 0.71], "nearby_atoms_in_r²SCAN_in_Å_from_the_guest_with_x_along_a_and_y_in_the_plane_of_a_and_b": [["As", 0.0, 0.0, 0.0], ["O", 1.35, 0.49, 1.09], ["O", -1.35, 0.49, 1.09], ["O", 0.0, 1.29, -1.35], ["O", 0.0, -2.46, 0.95], ["Zn", 1.74, 0.38, -2.02], ["Zn", -1.74, 0.38, -2.02], ["Zn", 0.0, -2.47, -1.1], ["Zn", 0.0, 1.8, 2.04], ["Zn", 1.64, -1.61, 1.7], ["Zn", -1.64, -1.61, 1.7], ["O", 1.62, -1.54, -1.84], ["O", -1.62, -1.54, -1.84], ["Zn", 0.0, 3.32, -1.0], ["O", 0.0, 3.35, 0.96]]}, "notes": {"on all the methods": ["These values are for this defect alone, spread at random, with no clusters or precipitates. The higher concentrations may be far more than the crystal can dissolve.", "A charged defect comes with free carriers or with other defects that balance its charge, and their own scattering is left out, as is any heat that carriers conduct. For a shallow dopant, the free carriers can scatter more than the dopant does.", "The charge's pull on the ions is included only within the supercell. In 16 tests in r²SCAN, carrying it on to 11 Å by Coulomb's law typically raised the added resistivity by about 10% (from −4 to +21%), so it's probably a little low here, unless other charges screen that pull. The rates at the lowest frequencies typically rose by half, and at most nearly threefold, while some others fell. In 56 more tests it moved the lowest resonance by over 10% in about a tenth, and at most by a factor of two.", "Spin–orbit coupling is left out.", "In r²SCAN, the added resistivity at 1e20 per cm³ changes by 4.6% without the finest mesh of wavevectors, by relaxation times.", "The pure crystal's own force constants and scattering rates were calculated once beforehand, in 715 core-hours, which the runs below leave out.", "VASP prints its BRMIX warning once in a charged cell's first, rough run, since that starts from neutral atoms' density. That one is harmless."], "on r²SCAN": ["So only the large supercell's force constants are used."]}, "run_times": ["r²SCAN relaxation in VASP, 6 runs (73 to 193 atoms): 579 to 5,511 s each on 32 vCPUs (AMD EPYC).", "r²SCAN relaxation in VASP (73 atoms): 199 s on 16 vCPUs (AMD EPYC).", "r²SCAN force constants in VASP, 5 runs (73 atoms): 2,358 to 3,184 s each on 16 vCPUs (AMD EPYC).", "the change in the force constants, and the supercell's stability, 8 runs: 1 to 2 s each on 4 vCPUs (AMD EPYC, Intel Xeon).", "r²SCAN force constants in VASP, 19 runs (193 atoms): 2,054 to 7,694 s each on 32 vCPUs (AMD EPYC, Intel Xeon).", "the T-matrix, and the Boltzmann equation in phono3py: 271 s on 16 vCPUs (AMD EPYC).", "the scattering's phase shifts, for any resonances: 73 s on 16 vCPUs (AMD EPYC).", "HSE06 relaxation in VASP (73 atoms): 1,358 s on 32 vCPUs (AMD EPYC).", "HSE06 force constants in VASP, 18 runs (73 atoms): 1,232 to 2,751 s each on 32 vCPUs (AMD EPYC, Intel Xeon).", "PBEsol relaxation in VASP (73 atoms): 398 s on 16 vCPUs (AMD EPYC).", "PBEsol force constants in VASP, 2 runs (73 atoms): 2,540 to 2,854 s each on 16 vCPUs (AMD EPYC)."]}